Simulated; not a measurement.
{"formula": "Dy2Pd2Cd", "space_group": "P4/mbm", "property": "optical response and colour of a metal", "method": {"name": "r²SCAN", "program": "our DFT code", "known_error": "In our tests on 21 metals, its reflectance near 633 nm missed the measured one by 4 percentage points in the median, but by 19 to 28 in copper, TiN and AuAl₂, and in an earlier test by 38 in VN."}, "notes": ["The spectrum is that of independent particles, without local fields or spin–orbit coupling. The free electrons' damping isn't calculated, but taken as 0.1 eV. The transitions between bands are smeared by 0.1 eV, and their lifetimes, which would smooth peaks and dips, are left out.", "A reflectance is a flat surface's at normal incidence, and the colour is that of its mirror reflection in daylight. They and ε are means over polarisations. The film is free-standing and has that mean ε, and the sunlight is AM1.5G. The sphere is far smaller than the wavelength, and a value for a range is a mean over photon energy.", "The 4f electrons of Dy are held in the core, so every transition from or to them is missing.", "The lowest plasmon is taken as the first energy at which ε₁ rises through zero with an ε₂ under 2, or under 5 if that zero is sharp. The strongest peak of energy loss can lie far higher. Over 8 eV ε₁ often grazes zero, so the plasmon can be many eV wide, and another zero could have counted. Its energy hasn't been tested against measurement.", "The remaining notes are on the crystal's structure and ground state.", "Dy is calculated as trivalent, with its 4f electrons held in the core, so their moment and levels are left out. Its PAW file is pslibrary's, regenerated with an added f projector that was set by agreement with VASP."], "values": {"unscreened_plasma_energy_of_free_electrons_eV": 4.03, "least_unscreened_plasma_energy_over_polarisations_eV": 3.5, "polarisation_of_plasmon_and_onset": "across c", "lowest_plasmon_eV": 11.31, "interband_onset_eV": null, "reflectance_percent": {"450 nm": 47, "550 nm": 47, "633 nm": 55, "650 nm": 57}, "permittivity_at_633_nm": {"ε1": -4.7, "ε2": 12}, "interband_ε2": {"0.5 eV": 92, "0.75 eV": 61, "1 eV": 37, "1.25 eV": 22, "1.5 eV": 19, "2 eV": 11, "3 eV": 11, "5 eV": 5.8}, "plasmonic_quality_−ε1/ε2_at_633_nm": 0.41, "colour_CIELAB": {"L*": 75, "a*": 3, "b*": 2, "C*": 4}, "sunlight_absorbed_by_an_opaque_piece_percent": 38, "daylight_through_a_10_nm_film_percent": 36, "width_of_hyperbolic_range_eV": 0.0, "absorption_of_a_small_sphere_in_water_um2_per_um3": {"400 to 700 nm": 22, "700 to 1350 nm": 5.7}, "mean_interband_ε2_from_800_to_2500_nm": 43}, "structure": {"cell": {"a": 7.652, "c": 3.695}, "sites": [["Dy", "4g", 0.1724, 0.6724, 0], ["Pd", "4h", 0.3711, 0.8711, 0.5], ["Cd", "2b", 0, 0, 0.5]], "relaxed_in": "r²SCAN", "starting_structure": "a calculated one from the Materials Project"}, "ground_state": {"method": "r²SCAN", "program": "our DFT code", "energy_above_hull_meV_per_atom": 0, "magnetic_order_without_4f_moments": "none"}, "notes_on_the_results": {"notes": ["The free electrons' plasma energy is 4.03 eV (4.3 across c and 3.5 along c). The plasmon is given for light polarised across c, where the crystal conducts best. That polarisation's ε₁ first rises through zero at 5.52 eV, but with an ε₂ of 4.8 that is too damped to count as a plasmon. With such a loss a zero counts only if its width is under a fifth of its energy, and this one's width is 2.92 eV. The lowest zero that is sharp, or has little loss, is the plasmon at 11.31 eV.", "For light polarised across c, the ε₂ of the transitions between bands is already over 1 at 0.3 eV, the lowest energy that is looked at, so no onset is given. A clear window, in which it stays under 1 just above the plasmon, is looked for only where the plasmon lies under 5 eV.", "At 633 nm, depending on the polarisation, it reflects 56% across c and 53% along c, a contrast of 2 points by the unrounded values.", "The absorption of a small sphere of it in water has no strong, clear peak between 0.5 and 5 eV, but rises to 83 μm² per μm³ by 5 eV. The sphere's plasmon needs ε₁ near −3.5 and a small ε₂.", "From 2.14 eV to 3.08 eV, ε₁ is negative for one polarisation and positive for another, and that is the widest of several such stretches. But to count as hyperbolic it has to be larger in size than ε₂ in both, and no such range is 0.05 eV wide. Within that stretch it comes nearest at 2.24 eV, where ε is −2.9 + 12i across c and 2.0 + 11i along c."]}, "run_times": {"this_property": ["Our DFT code, r²SCAN single point with independent-particle optics (10 atoms, 256 k-points, 102 empty bands): 24 min on 4 vCPUs (AMD EPYC)."]}}